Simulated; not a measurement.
{"formula": "Ba2Au4GeSb3", "space_group": "P-4m2", "property": "Mössbauer parameters", "of": {"nucleus": "121Sb"}, "method": {"name": "r²SCAN+rVV10", "program": "dft", "known_error": "In our tests its isomer shifts missed 16 measured ones by 0.5 mm/s on average, and its quadrupole couplings missed 83 measured ones of various elements, three of them Sb's, by 10% in the median."}, "notes": ["The parameters are for atoms at rest. Velocities are for the γ ray of 37.13 keV. The coupling is eQVzz, for the ground level's tabulated quadrupole moment Q of −543 mb (Stone, IAEA, INDC(NDS)-0833, 2021). A site's number counts its element's sites in the structure's order.", "The isomer shift is against InSb, from the density at the nucleus by a straight line that is fitted to the measured shifts of 16 sites. In our tests that line put InSb itself at +0.47 mm/s, and not at zero. How well it ranks similar crystals hasn't been tested.", "Spin–orbit coupling is left out, which can move the gradients at and beside Au and Sb. In our tests it moved some heavy elements' by next to nothing, and Bi's in Bi₂Se₃ by over half."], "caution": "Some of these results are doubtful; see the notes after them.", "values": {"sites": {"Sb1": {"isomer_shift_mm_per_s": -0.83, "quadrupole_coupling_mm_per_s": 8.06, "Vzz_1e21_V_per_m2": -18.4, "asymmetry": 0, "Vzz_axis": "along c"}, "Sb2": {"isomer_shift_mm_per_s": 0.4, "quadrupole_coupling_mm_per_s": -1.51, "Vzz_1e21_V_per_m2": 3.44, "asymmetry": 0.5, "Vzz_axis": "along c (towards a neighbouring Au)"}}, "mean_isomer_shift_mm_per_s": -0.01}, "structure": {"cell": {"a": 4.829, "c": 10.867}, "sites": [["Ba", "2g", 0, 0.5, 0.248], ["Au", "1a", 0, 0, 0], ["Au", "1b", 0.5, 0.5, 0], ["Au", "2g", 0, 0.5, 0.6181], ["Ge", "1c", 0.5, 0.5, 0.5], ["Sb", "1d", 0, 0, 0.5], ["Sb", "2g", 0, 0.5, 0.8694]], "relaxed_in": "r²SCAN+rVV10", "starting_structure": "a calculated one from the Alexandria database"}, "ground_state": {"method": "r²SCAN+rVV10", "program": "dft", "energy_above_hull_meV_per_atom": 15, "magnetic_order": "none"}, "notes_on_the_results": {"notes": ["At Sb2, a coarser mesh of k-points changes the quadrupole coupling by 0.09 mm/s.", "By Löwdin's projections, Sb1's valence shell holds 1.68 s and 3.48 p electrons, of which the p orbital along the axis of Vzz holds 1.29 electrons, and the two across it 1.10 each on average; Sb2's valence shell holds 1.64 s and 3.72 p electrons, of which the p orbital along the axis of Vzz holds 1.23 electrons, and the two across it 1.24 each on average. These counts move charge from anions to cations, so they compare only between sites with like neighbours, and to about 0.03 electron. In our tests an imbalance of under 0.2 electron followed the gradient poorly. In a few test crystals an s electron was worth about −19 mm/s of shift, and a p electron +1."]}, "run_times": {"this_property": ["r²SCAN+rVV10 single point with electric field gradients, 2 runs (10 atoms): 19 s (726 k-points) and 30 s (1,568 k-points) on 16 vCPUs (AMD EPYC).", "r²SCAN+rVV10 single point (10 atoms, 384 k-points): 55 s on 4 vCPUs (AMD EPYC).", "Together these used 17 vCPU-minutes."]}}